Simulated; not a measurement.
{"formula": "Pb2MnNpS5", "space_group": "Cmc2_1", "property": "Mössbauer parameters", "of": {"nucleus": "237Np"}, "method": {"name": "r²SCAN", "program": "dft", "known_error": "In our tests its isomer shifts missed 6 measured ones by 6 mm/s on average, of a range of 92."}, "notes": ["The parameters are for atoms at rest. They are calculated with harder PAW data than usual. Velocities are for the γ ray of 59.54 keV. The coupling is eQVzz, for the ground level's tabulated quadrupole moment Q of +3886 mb (Stone, IAEA, INDC(NDS)-0833, 2021).", "The isomer shift is against NpAl₂, from the density at the nucleus by a straight line that is fitted to the measured shifts of 6 sites. So few sites, of which only one is in a metal, make the known error itself unsure. The one of Np(VI) was missed by 16 mm/s when it was left out of the fit. We haven't compared this nucleus's calculated couplings with measured ones.", "Spin–orbit coupling is left out, which can move the gradients at and beside Pb and Np. In our tests it moved some heavy elements' by next to nothing, and Bi's in Bi₂Se₃ by over half.", "The gradients are those of the magnetic state, whose order, uneven filling of the orbitals or slight distortion can give a site a gradient or an asymmetry that the structure's symmetry forbids.", "The remaining notes are on the crystal's structure and ground state.", "A partly filled 5f shell has several states in r²SCAN, and a calculation can end in one that is up to 0.1 eV per atom above the lowest, with another gap and another ranking of the magnetic orders.", "The ground state's moments on neptunium are the spins alone, without the orbital moments that spin–orbit coupling brings. The real moments on neptunium, and their order, may be quite different, or they may vanish.", "r²SCAN puts the filled 5f levels of neptunium too high and the empty ones too low, so the real gap may be much wider than r²SCAN's.", "With spin–orbit coupling a gap in r²SCAN is usually too narrow, so it needn't be nearer the real one than the gap without.", "r²SCAN can choose the wrong magnetic order, or give one to a crystal that really has none."], "caution": "The crystal's structure or ground state is in some doubt; see the notes after the results.", "values": {"sites": {"Np": {"isomer_shift_mm_per_s": -3, "quadrupole_coupling_mm_per_s": null}}}, "structure": {"cell": {"a": 4.027, "b": 17.041, "c": 13.007}, "sites": [["Pb", "4a", 0, 0.0825, 0], ["Pb", "4a", 0, 0.1334, 0.3348], ["Mn", "4a", 0, 0.4462, 0.2307], ["Np", "4a", 0, 0.2109, 0.6295], ["S", "4a", 0, 0.0511, 0.6306], ["S", "4a", 0, 0.2793, 0.9917], ["S", "4a", 0, 0.3047, 0.2687], ["S", "4a", 0, 0.3658, 0.6661], ["S", "4a", 0, 0.4938, 0.8932]], "relaxed_in": "r²SCAN", "starting_structure": "a calculated one from the Alexandria database"}, "ground_state": {"method": "r²SCAN", "program": "dft", "energy_above_hull_meV_per_atom": 28, "magnetic_order": "antiferromagnetic"}, "notes_on_the_results": {"notes": ["At Np the calculation gives a quadrupole coupling eQVzz of −26.48 mm/s, from Vzz = −13.5 along a and η = 0.47, with Vzz in 10²¹ V/m².", "No quadrupole coupling is given as a value, since the f shell may be partly filled, and this calculation can't be relied on for which of its orbitals are filled.", "No hyperfine field is given, since at Np it usually comes mostly from the 5f electrons' orbital moment, which needs spin–orbit coupling.", "The remaining notes are on the crystal's structure and ground state.", "In its magnetic order, a distortion shifts atoms by up to 0.02 Å, which is averaged out in the structure that is given.", "The ground state's band edges weren't searched for again with spin–orbit coupling, so its gap with that may be too wide."]}, "run_times": {"this_property": ["r²SCAN single point with electric field gradients (36 atoms, 72 k-points, spin-polarised, 800 eV cutoff): 27 min on 32 vCPUs (Intel Xeon)."]}}